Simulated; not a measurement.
{"material": "amorphous SiO₂/largely crystalline HfO₂ with an oxide layer of 50% Ce and 50% Ge", "family": "dipole layers between amorphous silica and largely crystalline hafnia", "design": {"dopant": "Ge", "codopant": "Ce", "share": 50}, "added_cations_1e14_per_cm2": {"Ce": 3.63, "Ge": 3.63}, "method": "Learned potentials made this structure. NEP89 quenched the two films, and PET-MAD relaxed them, and then, with every mass set to 25 u, melted the middle of the stack at 5000 K, held it at 3200 K for 4.5 ps, cooled it to 1400 K in 9 ps and then to 100 K, and relaxed it. r²SCAN at 500 eV (PAW, Γ point, dipole correction) then relaxed it for up to 12 steps, towards 0.12 eV/Å. Atoms tagged 0 stayed where the potentials put them, and those tagged 2 moved as one body. The undoped stacks' and crystalline oxides' values were calculated beforehand in the DFT code, with the same PAW files. A threshold shift is the vacuum step of a blank, which is the same stack with a layer of HfO₂, less this stack's.", "check_against_measurements": "This method missed its check: for six elements, differences between mean shifts were 0.32 V off, where 0.25 was allowed and predicting no change gives 0.44. That supports a large change's direction, and not its size. The other quantities are unchecked. No measured shift was compared for Ce. No measured shift was compared for Ge.", "limits": "There is no silicon channel, gate metal or fixed charge, and the layer was put at the interface by hand. The potentials have no explicit long-range electrostatics. PET-MAD's energies favour large dipoles more than r²SCAN's do, so it probably exaggerates differences between layers. The slab's free faces can set its gap. The melt's height is fixed by an assumed volume for each oxide, which the added thickness mostly repeats.", "note": "This is one small glass. Its step scatters from glass to glass by 0.6 to 1.2 V, depending on the layer, so only the mean of many is a prediction. A state's shares are as the DFT code divides it among the atoms, and another division would give other shares.", "zero_of_the_shifts": "The blank only adds HfO₂ to HfO₂, which should shift nothing, yet its vacuum step lies 0.26 ± 0.05 V from that of the stack with no layer, for an unknown cause. So the zero of these shifts is unsure by about that much, and those from the blank were mostly more negative than the measured ones.", "threshold_shift_of_all_cells_V": {"mean": -0.392, "standard_error": 0.061, "cells": 122, "mean_from_the_stack_with_no_layer": -0.126}, "r2SCAN": {"vacuum_step_hafnia_less_silica_eV": -1.788, "slab_gap_eV": 1.959, "highest_filled_state_shares": {"Si": 0.02, "O": 0.91, "Hf": 0.0, "Ce": 0.06, "Ge": 0.0}, "lowest_empty_state_shares": {"Si": 0.0, "O": 0.03, "Hf": 0.0, "Ce": 0.97, "Ge": 0.0}, "threshold_shift_V": 0.415, "largest_force_left_eV_per_angstrom": 0.089, "dopants": {"Ce": {"effective_coordination_number": 4.52, "oxygen_bond_angstrom": 2.204, "share_of_its_oxygens_on_Si": 0.47, "share_of_its_oxygens_on_Hf": 0.35}, "Ge": {"effective_coordination_number": 3.98, "oxygen_bond_angstrom": 1.778, "share_of_its_oxygens_on_Si": 0.47, "share_of_its_oxygens_on_Hf": 0.4}}, "Si_O_Si_bridges": 41, "oxygens_on_one_Si": 15, "O_O_bonds": 0}, "structure_from_the_learned_potentials": {"cell_angstrom": [10.5, 10.5, 29.0], "elements": "Si Si Si O Si O Si O O O O Si Si Si Si O O Si O Si Si O O Si O Si O O Si O O Si O Si O Si Si O Si Si Si O O O O O O O O Si O O O O Si O O O O O O O O O O O O O O O O O O Hf Hf O O O O O O O O O Hf O O O O O O O O Hf O O O Hf O Hf O O Hf O Hf Hf Hf O O O Hf O O Hf Hf O O Hf O O Hf Hf O O O Hf Hf O O Hf Hf O Hf O O O O Hf Hf O O Hf O O Ce Ge O Ce O Ce O O Ge O O O Ge O O Ce O O O O O O O Ge", "tags": "101111000111011101011101101001101000010001110000010101001001000001010111211112112111222122212111221211221122222222112222112121111211212112121221111111111111111111111111", "positions_angstrom": [[3.698, 5.765, 10.974], [4.583, 10.281, 6.008], [6.231, 7.076, 11.103], [9.014, 0.134, 14.602], [7.911, 2.25, 10.702], [8.333, 3.684, 9.987], [7.96, 3.932, 8.394], [3.571, 0.845, 5.251], [2.392, 4.998, 7.513], [4.03, 4.471, 14.078], [5.947, 6.919, 9.53], [7.814, 3.908, 16.031], [2.43, 1.911, 5.768], [5.305, 4.98, 14.955], [4.843, 2.917, 10.392], [2.951, 0.529, 9.567], [4.439, 0.126, 7.611], [3.055, 0.723, 11.16], [9.932, 1.533, 7.267], [2.674, 5.323, 13.719], [10.277, 4.172, 13.969], [4.688, 6.875, 11.704], [4.771, 2.489, 8.789], [0.962, 9.282, 11.463], [4.642, 4.506, 10.575], [3.667, 1.329, 8.413], [3.096, 6.399, 9.636], [2.744, 3.464, 5.339], [8.448, 7.494, 6.565], [1.538, 0.327, 11.576], [0.574, 1.489, 16.349], [3.612, 7.319, 6.296], [2.598, 5.397, 12.1], [7.721, 10.218, 5.827], [0.664, 5.128, 5.647], [2.115, 6.365, 8.344], [6.062, 6.389, 8.034], [8.301, 2.247, 15.929], [2.249, 4.91, 5.888], [8.604, 1.15, 8.12], [9.87, 1.815, 5.663], [3.639, 2.251, 11.288], [8.34, 1.68, 12.13], [9.23, 6.98, 10.589], [9.361, 3.34, 5.326], [0.924, 1.578, 5.198], [7.606, 2.42, 7.936], [9.434, 7.773, 7.843], [8.337, 8.736, 5.525], [10.144, 7.525, 9.334], [4.711, 6.505, 7.174], [6.284, 2.353, 10.821], [7.852, 10.403, 7.44], [9.753, 4.866, 12.582], [9.651, 4.77, 6.069], [9.295, 4.494, 7.642], [0.647, 6.321, 8.962], [6.132, 10.405, 5.482], [3.072, 6.178, 5.239], [9.256, 4.422, 15.208], [4.128, 8.732, 5.709], [7.008, 7.414, 7.259], [8.808, 6.131, 5.735], [6.715, 4.896, 8.024], [2.352, 7.602, 7.305], [0.501, 8.794, 9.924], [8.712, 0.802, 5.084], [6.8, 8.5, 11.536], [2.51, 1.845, 7.395], [8.588, 1.024, 9.746], [10.062, 9.254, 12.272], [1.278, 4.743, 14.29], [8.666, 1.708, 23.843], [3.177, 6.888, 19.772], [8.571, 10.385, 19.746], [4.711, 3.444, 18.396], [5.949, 6.373, 14.32], [8.635, 3.459, 21.888], [9.727, 8.685, 20.301], [1.977, 1.739, 20.111], [0.981, 8.694, 23.916], [7.26, 8.796, 20.209], [7.011, 7.083, 18.412], [2.193, 6.296, 17.941], [4.79, 5.196, 22.373], [8.669, 8.701, 23.852], [8.633, 10.448, 21.896], [4.447, 8.668, 20.297], [5.91, 3.45, 22.076], [3.42, 1.701, 23.855], [8.638, 6.959, 21.887], [2.181, 0.489, 18.067], [0.665, 6.953, 22.087], [3.2, 3.428, 19.78], [1.73, 8.625, 16.823], [9.781, 5.268, 20.208], [3.421, 8.692, 23.843], [7.379, 6.95, 23.469], [4.523, 1.659, 20.194], [10.045, 5.205, 22.374], [2.926, 6.757, 14.486], [6.354, 10.031, 13.789], [7.374, 3.454, 23.469], [3.386, 6.93, 21.895], [8.514, 7.018, 19.793], [3.134, 0.008, 19.817], [10.046, 8.7, 22.386], [3.38, 10.453, 21.898], [3.381, 3.441, 21.889], [3.419, 5.188, 23.849], [10.046, 1.702, 22.381], [0.979, 1.703, 23.911], [0.976, 5.202, 23.907], [7.377, 10.452, 23.477], [5.891, 8.742, 18.778], [9.853, 3.528, 18.274], [0.658, 3.452, 22.09], [2.13, 10.448, 23.486], [6.23, 8.698, 23.9], [0.659, 10.45, 22.103], [8.415, 3.458, 19.691], [5.884, 5.289, 18.302], [6.224, 5.201, 23.898], [8.578, 7.155, 13.661], [8.666, 5.209, 23.84], [0.667, 5.136, 18.66], [3.292, 7.192, 16.451], [7.282, 5.104, 19.833], [7.294, 1.766, 19.71], [2.129, 6.944, 23.48], [5.735, 1.697, 18.397], [5.34, 1.256, 16.414], [4.789, 1.702, 22.379], [7.434, 8.367, 15.919], [6.227, 1.707, 23.902], [10.149, 10.17, 18.324], [7.17, 10.306, 18.101], [4.797, 8.696, 22.376], [0.623, 1.777, 18.452], [5.905, 10.451, 22.092], [1.847, 3.469, 18.239], [2.13, 3.448, 23.478], [5.911, 6.946, 22.078], [4.564, 5.324, 20.078], [3.12, 0.178, 16.177], [7.493, 6.867, 15.079], [9.785, 1.643, 20.127], [6.991, 10.478, 15.704], [2.127, 8.362, 12.122], [8.152, 10.024, 12.463], [4.323, 8.799, 15.828], [4.178, 10.243, 11.776], [8.755, 6.217, 12.126], [4.723, 5.473, 16.418], [10.408, 2.56, 13.825], [4.509, 7.233, 18.209], [9.805, 1.603, 15.161], [1.942, 8.667, 19.541], [4.599, 10.372, 18.404], [3.97, 8.79, 13.234], [6.453, 3.837, 15.049], [7.113, 5.827, 11.673], [2.875, 10.38, 14.219], [10.163, 7.114, 18.338], [7.17, 3.623, 17.666], [1.979, 5.184, 20.182], [7.58, 5.622, 16.377], [0.643, 8.658, 18.272]]}, "structure_after_r2SCAN": {"cell_angstrom": [10.5, 10.5, 29.0], "elements": "Si Si Si O Si O Si O O O O Si Si Si Si O O Si O Si Si O O Si O Si O O Si O O Si O Si O Si Si O Si Si Si O O O O O O O O Si O O O O Si O O O O O O O O O O O O O O O O O O Hf Hf O O O O O O O O O Hf O O O O O O O O Hf O O O Hf O Hf O O Hf O Hf Hf Hf O O O Hf O O Hf Hf O O Hf O O Hf Hf O O O Hf Hf O O Hf Hf O Hf O O O O Hf Hf O O Hf O O Ce Ge O Ce O Ce O O Ge O O O Ge O O Ce O O O O O O O Ge", "tags": "101111000111011101011101101001101000010001110000010101001001000001010111211112112111222122212111221211221122222222112222112121111211212112121221111111111111111111111111", "positions_angstrom": [[3.665, 5.782, 10.966], [4.583, 10.281, 6.008], [6.189, 7.08, 11.1], [8.985, 0.248, 14.531], [7.891, 2.279, 10.696], [8.327, 3.7, 9.986], [7.96, 3.932, 8.394], [3.571, 0.845, 5.251], [2.392, 4.998, 7.513], [3.966, 4.58, 14.056], [5.94, 6.936, 9.524], [7.776, 4.062, 15.924], [2.43, 1.911, 5.768], [5.254, 5.139, 14.877], [4.824, 2.937, 10.386], [2.908, 0.553, 9.552], [4.439, 0.126, 7.611], [3.024, 0.768, 11.135], [9.932, 1.533, 7.267], [2.622, 5.446, 13.69], [10.25, 4.305, 13.901], [4.654, 6.882, 11.699], [4.771, 2.489, 8.789], [0.975, 9.312, 11.444], [4.616, 4.524, 10.583], [3.667, 1.329, 8.413], [3.104, 6.421, 9.621], [2.744, 3.464, 5.339], [8.448, 7.494, 6.565], [1.51, 0.373, 11.56], [0.549, 1.677, 16.224], [3.612, 7.319, 6.296], [2.53, 5.455, 12.071], [7.721, 10.218, 5.827], [0.664, 5.128, 5.647], [2.115, 6.365, 8.344], [6.062, 6.389, 8.034], [8.256, 2.393, 15.815], [2.249, 4.91, 5.888], [8.604, 1.15, 8.12], [9.87, 1.815, 5.663], [3.608, 2.289, 11.279], [8.328, 1.72, 12.126], [9.18, 7.079, 10.551], [9.361, 3.34, 5.326], [0.924, 1.578, 5.198], [7.606, 2.42, 7.936], [9.434, 7.773, 7.843], [8.337, 8.736, 5.525], [10.154, 7.56, 9.318], [4.711, 6.505, 7.174], [6.267, 2.381, 10.826], [7.852, 10.403, 7.44], [9.779, 5.006, 12.508], [9.651, 4.77, 6.069], [9.295, 4.494, 7.642], [0.651, 6.338, 8.986], [6.132, 10.405, 5.482], [3.072, 6.178, 5.239], [9.194, 4.57, 15.104], [4.128, 8.732, 5.709], [7.008, 7.414, 7.259], [8.808, 6.131, 5.735], [6.715, 4.896, 8.024], [2.352, 7.602, 7.305], [0.516, 8.829, 9.906], [8.712, 0.802, 5.084], [6.719, 8.506, 11.576], [2.51, 1.845, 7.395], [8.569, 1.033, 9.754], [10.073, 9.263, 12.254], [1.234, 4.873, 14.29], [8.679, 1.962, 23.704], [3.203, 7.135, 19.64], [8.584, 10.64, 19.601], [4.734, 3.69, 18.279], [5.892, 6.525, 14.221], [8.648, 3.713, 21.749], [9.751, 8.934, 20.163], [1.992, 1.986, 19.97], [0.994, 8.948, 23.777], [7.286, 9.06, 20.068], [7.031, 7.316, 18.31], [2.202, 6.55, 17.828], [4.803, 5.45, 22.234], [8.682, 8.954, 23.713], [8.646, 10.701, 21.757], [4.469, 8.903, 20.164], [5.923, 3.704, 21.937], [3.433, 1.955, 23.716], [8.651, 7.212, 21.748], [2.219, 0.747, 17.919], [0.678, 7.206, 21.948], [3.212, 3.679, 19.642], [1.738, 8.876, 16.688], [9.797, 5.516, 20.071], [3.434, 8.945, 23.704], [7.392, 7.203, 23.33], [4.538, 1.905, 20.054], [10.058, 5.458, 22.235], [2.894, 6.889, 14.422], [6.32, 10.192, 13.673], [7.387, 3.708, 23.33], [3.399, 7.184, 21.756], [8.543, 7.266, 19.66], [3.158, 0.251, 19.668], [10.059, 8.953, 22.246], [3.393, 10.707, 21.759], [3.394, 3.694, 21.75], [3.432, 5.441, 23.71], [10.059, 1.956, 22.242], [0.992, 1.956, 23.772], [0.989, 5.456, 23.768], [7.39, 10.705, 23.338], [5.915, 8.984, 18.648], [9.868, 3.773, 18.134], [0.671, 3.706, 21.951], [2.143, 10.702, 23.347], [6.243, 8.951, 23.761], [0.672, 10.703, 21.964], [8.437, 3.682, 19.556], [5.919, 5.52, 18.167], [6.238, 5.454, 23.759], [8.548, 7.266, 13.619], [8.679, 5.462, 23.7], [0.686, 5.382, 18.536], [3.295, 7.43, 16.344], [7.305, 5.319, 19.689], [7.308, 1.992, 19.595], [2.142, 7.198, 23.34], [5.744, 1.931, 18.275], [5.284, 1.481, 16.29], [4.802, 1.955, 22.239], [7.294, 8.542, 15.807], [6.24, 1.961, 23.763], [10.165, 10.412, 18.192], [7.184, 10.561, 17.95], [4.81, 8.949, 22.237], [0.651, 2.031, 18.312], [5.918, 10.705, 21.953], [1.868, 3.722, 18.094], [2.143, 3.702, 23.338], [5.924, 7.2, 21.939], [4.585, 5.583, 19.941], [3.074, 0.438, 15.978], [7.426, 7.031, 15.002], [9.806, 1.892, 19.983], [6.919, 10.692, 15.588], [2.171, 8.432, 12.09], [8.153, 10.057, 12.4], [4.293, 9.026, 15.656], [4.194, 10.291, 11.669], [8.732, 6.323, 12.089], [4.704, 5.678, 16.331], [10.373, 2.699, 13.731], [4.525, 7.496, 18.065], [9.757, 1.738, 15.057], [1.964, 8.92, 19.404], [4.63, 10.598, 18.284], [4.066, 8.888, 13.16], [6.406, 3.999, 14.963], [7.106, 5.856, 11.666], [2.917, 10.577, 14.05], [10.179, 7.365, 18.204], [7.176, 3.786, 17.556], [1.992, 5.428, 20.054], [7.536, 5.788, 16.298], [0.661, 8.907, 18.138]]}, "run_times": ["melt and quench of 2 cells with the learned potential PET-MAD, 64 runs (168 atoms): 2,917 to 5,629 s each on 4 vCPUs (AMD EPYC, Intel Xeon).", "r²SCAN relaxation, 128 runs (168 atoms): 474 to 12,619 s each on 16 vCPUs (AMD EPYC, Intel Xeon).", "HSE06 single point, 4 runs (168 atoms): 518 to 1,249 s each on 16 vCPUs (AMD EPYC, Intel Xeon)."]}